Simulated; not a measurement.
{"formula": "CaZnNp2O8", "space_group": "Cmmm", "property": "magnetic ground state among collinear orders", "method": {"name": "r²SCAN", "program": "dft", "known_error": "On compounds of Ce, Yb and the actinides in our tests, it told rightly whether a magnet has a net moment or is an antiferromagnet in 29 of 41, and gave moments to 30 of 43 that have no magnetic order."}, "notes": ["The moments are spins alone, and a site's is that within a sphere whose radius is about 0.4 of its atom's shortest bond.", "A label such as O3 counts that element's sites, in the structure's order.", "The values with spin–orbit coupling rest on a further run, with no atom moved and the spins started along c. All the others leave it out. A small change in an actinide's spin doesn't show that the coupling matters little.", "A partly filled 5f shell has several states in r²SCAN, and a calculation can end in one that is up to 0.1 eV per atom above the lowest, with another gap and another ranking of the magnetic orders.", "The moments on neptunium are the spins alone, without the orbital moment, which opposes the spin and is usually as large or larger. The real moments on neptunium, and their order, may be quite different, or they may vanish.", "r²SCAN puts the filled 5f levels of neptunium too high and the empty ones too low, so the real gap may be much wider than r²SCAN's, as it was by 1.5 to 2 eV in our tests of three dioxides.", "With spin–orbit coupling a gap in r²SCAN is usually too narrow, so it needn't be nearer the real one than the gap without."], "caution": "Some of these results are doubtful; see the notes after them.", "values": {"magnetic_order": "antiferromagnetic", "kind_of_order_is_decided_in_this_method": true, "net_moment_μB_per_formula_unit": 0.0, "site_moments_μB": {"Np": [0.94, -0.94], "O3": [0.04, -0.04]}, "with_spin_orbit": {"sizes_of_spin_moments_μB": {"Np": 0.86}}, "without_it_on_the_same_k_points": {"sizes_of_spin_moments_μB": {"Np": 0.94}}, "list_of_orders": [{"order": "the ground state's order (spins opposed in all of the Np–Np pairs at 3.40 Å, all at 3.54 Å and half at 4.82 Å)", "energy_meV_per_magnetic_atom": -7.0}, {"order": "spins opposed in all of the Np–Np pairs at 3.40 Å, all at 3.54 Å and none at 4.82 Å", "energy_meV_per_magnetic_atom": -6.4}, {"order": "spins opposed in all of the Np–Np pairs at 3.40 Å, all at 3.54 Å and all at 4.82 Å", "energy_meV_per_magnetic_atom": -6.2}, {"order": "spins opposed in all of the Np–Np pairs at 3.40 Å, none at 3.54 Å and half at 4.82 Å", "energy_meV_per_magnetic_atom": -3.9}, {"order": "parallel spins", "energy_meV_per_magnetic_atom": 0}]}, "structure": {"cell": {"a": 6.648, "b": 6.979, "c": 6.933}, "sites": [["Ca", "2a", 0, 0, 0], ["Zn", "2d", 0, 0, 0.5], ["Np", "4l", 0, 0.5, 0.2552], ["O", "4i", 0, 0.3224, 0], ["O", "4j", 0, 0.3109, 0.5], ["O", "8o", 0.2105, 0, 0.2683]], "relaxed_in": "r²SCAN", "starting_structure": "a calculated one from the Alexandria database"}, "ground_state": {"method": "r²SCAN", "program": "dft", "energy_above_hull_meV_per_atom": 27}, "notes_on_the_results": {"notes": ["By their coarse meshes of k-points, the list's energies can be several meV off.", "Spins are opposed in all of the Np–Np pairs at 3.40 Å and in all at 3.54 Å. The spins form alternating (112) layers, 2.8 Å apart.", "This is the lowest state found from 13 collinear starts. The list's distances and energies, per Np, are from rougher runs with fewer k-points, on the structure relaxed from parallel spins. With the full k-points, and relaxed only where that promised a gain, this state lies 7.0 meV per Np below parallel spins. Relaxing this order promised next to no gain, so its structure is the one to which the parallel start relaxed. The list leaves out further states, from −3.9 up."]}}